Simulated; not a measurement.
{"material": "GaN with Zn on 16.7% of the cation sites and Hf on 16.7% of the cation sites, as a (0001) film at -2% biaxial strain", "series": ["GaN with 8 X on cation sites and 8 Hf on cation sites, in a cell of 48 formula units, as a film at -2% strain: the element X changes", "GaN with 8 Zn on cation sites and 8 X on cation sites, in a cell of 48 formula units, as a film at -2% strain: the element X changes", "GaN with n Zn on cation sites and n Hf on cation sites, in a cell of 48 formula units, as a film at -2% strain: the number n changes", "GaN with 8 Zn on cation sites and 8 Hf on cation sites, in a cell of 48 formula units, as a film: the strain changes"], "method": "Plane-wave PAW DFT in our DFT code, with static nuclei, in a neutral periodic cell of 48 formula units, Ga32Zn8Hf8N48. Structures were searched with the learned potential PET-MAD, which also proposed the steps, and relaxed on r²SCAN+rVV10's forces at the k-point (¼, ¼, ¼). Values in r²SCAN, PBEsol and LDA are each relaxed again in that functional, on its own lattice, and HSE06's are single points on the r²SCAN+rVV10 structures. Energies, gaps and charges are taken on four k-points that include Γ, after a search for lower electronic states, which also tries spin in the main method, and in the others if the gap is narrow. A gap is between the last filled and the first empty level there, a defect's included. The smooth cutoff is centred at 570 eV, or 510 eV in HSE06. The film is a bulk cell with no surfaces, whose plane is held at this strain from the same composition's stress-free wurtzite phase (positive is tensile). Its height is free. The cations are in one fixed quasi-random arrangement. Coordinations are Hoppe's effective ones, with their weighted bond lengths. The layered structure is the wurtzite's own cell, relaxed with each column's mean buckling held at zero, so it needn't be a minimum. Two cells' levels are lined up by the mean electrostatic potential at their N atoms. There is no vibrational, surface or interface energy.", "known_errors": ["The checks against measurements give mean differences, for r²SCAN+rVV10 unless another method is named. Our marks were set beforehand. A value's is in brackets, and changes between compositions or stresses have to be within 50% of their size, with 80% going the right way.", "The lattice constant a, against AlScN and GaScN films: 0.8% off on 13 values (mark 1%); the changes are 31% off; 9 of 9 go the right way. This met our marks.", "The ratio c/a, against AlScN, AlBN, GaScN and ZnMgO films: 0.9% off on 20 values (mark 1.5%); the changes are 33% off; 12 of 12 go the right way. This met our marks.", "The HSE06 gap, against AlScN, AlBN, AlYN and ZnMgO films: 12% off on 13 values (mark 10%); the changes are 39% off; 7 of 8 go the right way. This missed our marks.", "The dopant's share past which rock salt is lower than wurtzite, against where it first appears in films: 33% off on 4 values (mark 25%). This missed our marks. It's 49% against 35 to 40% in AlScN, 37% against 58% in ZnMgO, and 19% against 30% in AlCrN.", "Other dopants weren't checked, nor the effects of vacancies or strain.", "VASP's r²SCAN+rVV10 differs by 1% on 7 energies (of 339 meV per formula unit on average).", "In undoped crystals, on 33 energies (of 350 meV per formula unit on average), the differences from the RPA are 3% for r²SCAN+rVV10, 5% for r²SCAN, 9% for PBEsol, 6% for LDA and 4% for HSE06.", "A doped cell's stress-free phases are searched twice, the second time harder. So a lower form may remain.", "Another quasi-random arrangement of the dopants changed 36 energies between phases by 5% on average, and 27 meV per formula unit at most."], "energy_over_the_wurtzite_phase_meV_per_formula_unit": {"layered hexagonal (held flat)": {"r²SCAN+rVV10": 474.7, "r²SCAN": 463.5, "PBEsol": 447.7, "LDA": 473.1, "HSE06": 475.8, "methods_agree_on_the_sign": "yes"}}, "lowest_of_these": {"r²SCAN+rVV10": "wurtzite", "r²SCAN": "wurtzite", "PBEsol": "wurtzite", "LDA": "wurtzite", "HSE06": "wurtzite"}, "changes": {"from": "GaN with Zn on 16.7% of the cation sites and Hf on 16.7% of the cation sites, as a (0001) film at 0% biaxial strain", "the layered hexagonal (held flat) phase's energy over the wurtzite phase's, in meV per formula unit": {"r²SCAN+rVV10": 101.1, "r²SCAN": 91.9, "PBEsol": 94.7, "LDA": 102.2, "HSE06": 94.4, "methods_agree_on_the_sign": "yes"}, "the wurtzite phase's gap, in eV": {"r²SCAN+rVV10": 0.01, "r²SCAN": 0.02, "PBEsol": 0.01, "LDA": 0.0, "HSE06": 0.01, "methods_agree_on_the_sign": "too close to tell"}, "the wurtzite phase's last filled and first empty levels, in eV": {"HSE06": [0.08, 0.09]}}, "phases": {"wurtzite": {"search": "PET-MAD relaxed 17 starts, of which 17 kept this phase, and r²SCAN+rVV10 refined 1.", "r²SCAN+rVV10": {"a_A": 3.193, "c_A": 5.3, "c_over_a": 1.66, "mean_u": 0.3739, "least_and_most_buckling_of_a_column_A": [0.55, 0.73], "volume_per_cation_site_A3": 23.4, "by_element": {"Ga": {"coordination": 3.9, "bond_A": 1.936, "bader_charge_e": 1.66}, "Zn": {"coordination": 3.9, "bond_A": 2.014, "bader_charge_e": 1.11}, "Hf": {"coordination": 4.0, "bond_A": 2.029, "bader_charge_e": 2.32}, "N": {"coordination": 3.9, "bond_A": 1.963, "bader_charge_e": -1.68}}, "mean_stress_in_the_plane_GPa": -7.2}, "r²SCAN": {"a_A": 3.2, "c_A": 5.312}, "PBEsol": {"a_A": 3.195, "c_A": 5.307}, "LDA": {"a_A": 3.165, "c_A": 5.26}, "gap_eV": {"r²SCAN+rVV10": 1.69, "r²SCAN": 1.71, "PBEsol": 1.28, "LDA": 1.45, "HSE06": 2.55}}, "layered hexagonal (held flat)": {"r²SCAN+rVV10": {"a_A": 3.193, "c_A": 5.252, "c_over_a": 1.645, "mean_u": 0.5, "least_and_most_buckling_of_a_column_A": [0.0, 0.0], "volume_per_cation_site_A3": 23.19, "by_element": {"Ga": {"coordination": 3.1, "bond_A": 1.837, "bader_charge_e": 1.67}, "Zn": {"coordination": 3.0, "bond_A": 1.888, "bader_charge_e": 1.09}, "Hf": {"coordination": 4.1, "bond_A": 2.025, "bader_charge_e": 2.35}, "N": {"coordination": 3.1, "bond_A": 1.87, "bader_charge_e": -1.68}}, "mean_stress_in_the_plane_GPa": -24.3}, "r²SCAN": {"a_A": 3.2, "c_A": 5.333}, "PBEsol": {"a_A": 3.195, "c_A": 5.285}, "LDA": {"a_A": 3.165, "c_A": 5.221}, "gap_eV": {"r²SCAN+rVV10": 1.76, "r²SCAN": 1.72, "PBEsol": 1.33, "LDA": 1.5, "HSE06": 2.54}, "last_filled_and_first_empty_levels'_shifts_from_the_wurtzite_phase_eV": {"HSE06": [-0.05, -0.07]}}}, "r²SCAN+rVV10_structure_of_the_wurtzite_phase": {"cell_A": [[9.58, 0.0, 0.0], [0.0, 11.062, 0.0], [0.0, 0.0, 10.599]], "fractional_positions": {"Ga": "0.9932 0.0059 0.9965; 0.1671 0.2424 0.0002; 0.0037 0.1635 0.2488; 0.9957 0.0054 0.5012; 0.1652 0.2454 0.5029; 0.0006 0.1680 0.7486; 0.1686 0.4104 0.7481; 0.9978 0.6723 0.2586; 0.1644 0.9291 0.2504; 0.9997 0.4972 0.5116; 0.9918 0.6675 0.7462; 0.1667 0.9305 0.7498; 0.3290 0.1654 0.2539; 0.5012 0.4065 0.2512; 0.5030 0.2421 0.5035; 0.3364 0.4953 0.9976; 0.5050 0.7552 0.9875; 0.5002 0.9269 0.2528; 0.5102 0.7588 0.5085; 0.4971 0.9180 0.7493; 0.8308 0.2406 0.9928; 0.6674 0.1583 0.2539; 0.6667 0.9983 0.5008; 0.8334 0.2448 0.5053; 0.6654 0.1624 0.7425; 0.8274 0.4127 0.7459; 0.6614 0.5009 0.9899; 0.8344 0.9236 0.2518; 0.6709 0.4993 0.5101; 0.8322 0.7554 0.5057; 0.6659 0.6678 0.7508; 0.8328 0.9202 0.7519", "Zn": "0.1691 0.4088 0.2542; 0.3380 0.0003 0.0001; 0.3374 0.0058 0.5012; 0.3336 0.1632 0.7441; 0.5007 0.4123 0.7479; 0.3366 0.6673 0.7555; 0.6668 0.9930 0.9978; 0.8265 0.7590 0.9977", "Hf": "0.9989 0.4958 0.9951; 0.1590 0.7610 0.9888; 0.1705 0.7596 0.5108; 0.5005 0.2423 0.9958; 0.3324 0.6678 0.2373; 0.3381 0.4938 0.5029; 0.8369 0.4094 0.2545; 0.6698 0.6703 0.2478", "N": "0.9978 0.0019 0.1839; 0.1646 0.2444 0.1839; 0.9977 0.1686 0.4336; 0.1592 0.4157 0.4436; 0.9970 0.0040 0.6837; 0.1591 0.2508 0.6835; 0.9993 0.1710 0.9341; 0.1736 0.4112 0.9350; 0.9993 0.5091 0.1894; 0.1555 0.7579 0.1878; 0.9988 0.6647 0.4438; 0.1560 0.9226 0.4320; 0.9978 0.4989 0.6952; 0.1578 0.7563 0.7020; 0.9934 0.6633 0.9290; 0.1592 0.9310 0.9318; 0.3330 0.0006 0.1940; 0.5027 0.2437 0.1934; 0.3327 0.1769 0.4346; 0.5156 0.4117 0.4340; 0.3332 0.9919 0.6852; 0.5065 0.2461 0.6818; 0.3266 0.1683 0.9356; 0.4992 0.4183 0.9410; 0.3418 0.4926 0.1866; 0.5024 0.7599 0.1800; 0.3421 0.6704 0.4333; 0.5071 0.9140 0.4340; 0.3260 0.4991 0.6893; 0.5050 0.7504 0.6869; 0.3345 0.6640 0.9559; 0.4988 0.9124 0.9299; 0.6679 0.9987 0.1913; 0.8330 0.2409 0.1812; 0.6707 0.1646 0.4368; 0.8355 0.4154 0.4471; 0.6675 0.9972 0.6832; 0.8335 0.2487 0.6866; 0.6729 0.1637 0.9255; 0.8238 0.4099 0.9351; 0.6658 0.4948 0.1826; 0.8411 0.7566 0.1935; 0.6705 0.6651 0.4414; 0.8347 0.9172 0.4375; 0.6718 0.5043 0.6886; 0.8312 0.7529 0.6872; 0.6640 0.6633 0.9366; 0.8401 0.9208 0.9311"}}, "run_times": ["one phase's search with PET-MAD, and its r²SCAN+rVV10 relaxations in our DFT code, 2 runs (96 atoms): 122 to 234 s each on 8 vCPUs (AMD EPYC).", "one phase's r²SCAN+rVV10 relaxations in our DFT code as a clamped film, with starts and steps from PET-MAD (96 atoms): 129 s on 8 vCPUs (AMD EPYC).", "one route's r²SCAN+rVV10 relaxations and elastic bands in our DFT code, with starts and steps from PET-MAD (96 atoms): 1,547 s on 8 vCPUs (AMD EPYC 9755).", "r²SCAN+rVV10 single points in our DFT code, with a search for lower electronic states and Bader charges (96 atoms): 903 s on 8 vCPUs (AMD EPYC 9755).", "the phases, bands and saddle relaxed again in r²SCAN, in our DFT code, with steps from PET-MAD (96 atoms): 899 s on 8 vCPUs (AMD EPYC 9755).", "r²SCAN single points in our DFT code, with a search for lower electronic states (96 atoms): 359 s on 8 vCPUs (AMD EPYC 9755).", "the phases, bands and saddle relaxed again in PBEsol, in our DFT code, with steps from PET-MAD (96 atoms): 750 s on 8 vCPUs (AMD EPYC 9755).", "PBEsol single points in our DFT code, with a search for lower electronic states (96 atoms): 80 s on 8 vCPUs (AMD EPYC 9755).", "the phases, bands and saddle relaxed again in LDA, in our DFT code, with steps from PET-MAD (96 atoms): 733 s on 8 vCPUs (AMD EPYC 9755).", "LDA single points in our DFT code, with a search for lower electronic states (96 atoms): 136 s on 8 vCPUs (AMD EPYC 9755).", "HSE06 single points in our DFT code, with a search for lower electronic states (96 atoms): 36 s on one H100."]}